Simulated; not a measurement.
{"formula": "C16H17NO6", "space_group": "P-1", "property": "orbital make-up of the electronic states", "method": {"name": "r²SCAN+rVV10, with Löwdin's projections of the states", "program": "our DFT code", "known_error": "In our tests on 61 crystals, our DFT code and VASP agreed within 0.05 eV on a centre and 1 point on a share nine times in ten, but another choice of orbitals often changes a share by 10 to 60% of itself, and typically moves a centre by 0.1 eV, or by 0.3 for an early metal's d and 0.7 for a metal's p."}, "notes": ["Our DFT code projects the states on free atoms' orbitals, made orthogonal by Löwdin's method, and our own script averages over energy, so counts and shares are approximate.", "A shell's centre is the mean energy of the middle 80% of its filled states, over all its element's atoms, and its marks are the means around their 10% and 90% points. Its count includes its share of the bonds, so a formally empty shell has one too.", "What a shell has below the lowest energy that is counted, as in the 2s bands of N, O and F, is left out, so its count can be short.", "Energies are from the valence-band top, and states are counted down to −12 eV. A shell may have gaps between its marks, so its centre is a mean and needn't be a level. Weight in a distant band can pull a mark far out, and the centre too.", "The shares of the highest filled and the lowest empty state are means over any states that are degenerate with them. Those within 0.3 eV can differ, since a flatter band nearby can outweigh that state.", "The rest of the states lies in shells that aren't named, such as most elements' outer s, or in no orbital, as between the atoms."], "caution": "The crystal's structure or ground state is in some doubt; see the notes after the results.", "structure": {"cell": {"a": 7.154, "b": 10.274, "c": 11.607, "alpha": 115.68, "beta": 102.22, "gamma": 96.58}, "sites": [["C", "2i", 0.0406, 0.2147, 0.2731], ["C", "2i", 0.104, 0.0725, 0.2046], ["C", "2i", 0.1291, 0.3535, 0.8666], ["C", "2i", 0.1691, 0.3873, 0.9998], ["C", "2i", 0.2019, 0.4619, 0.8362], ["C", "2i", 0.2337, 0.3245, 0.369], ["C", "2i", 0.2513, 0.482, 0.3932], ["C", "2i", 0.2657, 1.0049, 0.6111], ["C", "2i", 0.2837, 0.5263, 0.0992], ["C", "2i", 0.317, 0.601, 0.9332], ["C", "2i", 0.3356, 0.5626, 0.2424], ["C", "2i", 0.3286, 0.1097, 0.2446], ["C", "2i", 0.3596, 0.6322, 0.0657], ["C", "2i", 0.3774, 0.9084, 0.6039], ["C", "2i", 0.4039, 0.0486, 0.1238], ["C", "2i", 0.4033, 0.0528, 0.3455], ["H", "2i", -0.0231, 0.2454, 0.1965], ["H", "2i", 0.0715, 0.7994, 0.6799], ["H", "2i", 0.0428, 0.2456, 0.7881], ["H", "2i", 0.1132, 0.3042, 0.0253], ["H", "2i", 0.1069, 0.9677, 0.5714], ["H", "2i", 0.1459, 0.5307, 0.4441], ["H", "2i", 0.2602, 0.3266, 0.4665], ["H", "2i", 0.3082, 0.7909, 0.5583], ["H", "2i", 0.3283, 0.1229, 0.6531], ["H", "2i", 0.3449, 0.0903, 0.0552], ["H", "2i", 0.3729, 0.6804, 0.9035], ["H", "2i", 0.3434, 0.1038, 0.4299], ["H", "2i", 0.3444, 0.9327, 0.2984], ["H", "2i", 0.3558, 0.9276, 0.0713], ["H", "2i", 0.3987, 0.5504, 0.4524], ["H", "2i", 0.4525, 0.7381, 0.144], ["H", "2i", 0.4357, 0.9206, 0.8455], ["O", "2i", -0.0008, 0.9497, 0.1308], ["O", "2i", 0.0588, 0.3055, 0.6105], ["O", "2i", 0.2082, 0.531, 0.6726], ["O", "2i", 0.2048, 0.4795, 0.2649], ["O", "2i", 0.3823, 0.2685, 0.308], ["O", "2i", 0.4795, 0.6558, 0.3269], ["N", "2i", 0.1539, 0.4301, 0.6965]], "relaxed_in": "r²SCAN+rVV10", "starting_structure": "a measured one from the Crystallography Open Database"}, "values": {"filled_shells": {"C 2p": {"electrons_per_atom": 2.7, "centre_eV": -4.95, "lower_mark_eV": -9.1, "upper_mark_eV": -1.4}, "H 1s": {"electrons_per_atom": 0.7, "centre_eV": -5.27, "lower_mark_eV": -9.3, "upper_mark_eV": -2.7}, "O 2p": {"electrons_per_atom": 4.4, "centre_eV": -3.92, "lower_mark_eV": -8.4, "upper_mark_eV": -1.1}, "N 2p": {"electrons_per_atom": 1.8, "centre_eV": -8.26, "lower_mark_eV": -8.9, "upper_mark_eV": -6.5}}, "shares_within_0.3_eV_of_the_valence_band_top_percent": {"O 2p": 54, "C 2p": 41, "H 1s": 3, "the rest": 2}, "shares_within_0.3_eV_of_the_conduction_band_bottom_percent": {"O 2p": 41, "C 2p": 35, "N 2p": 21, "the rest": 3}, "shares_of_the_highest_filled_state_percent": {"O 2p": 49, "C 2p": 46, "H 1s": 3, "the rest": 2}, "shares_of_the_lowest_empty_state_percent": {"O 2p": 42, "C 2p": 34, "N 2p": 21, "the rest": 2}}, "ground_state": {"method": "r²SCAN+rVV10", "program": "our DFT code", "energy_above_hull_meV_per_atom": 303, "magnetic_order": "none"}, "notes_on_the_results": {"notes": ["The remaining notes are on the crystal's structure and ground state.", "Its volume ends 9% smaller than in the measured structure from which it began. The calculation leaves out thermal and zero-point expansion.", "In our tests on crystals of molecules, so narrow a gap in r²SCAN+rVV10 was typically 25 to 40% narrower than HSE06's, which may itself be too narrow."]}, "run_times": {"this_property": ["Our DFT code, r²SCAN+rVV10 single point with density of states (80 atoms, 36 k-points, 288-point k-mesh for the density of states): 4.9 min on 16 vCPUs (Intel Xeon)."]}}